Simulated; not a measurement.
{"formula": "Y5Si3C", "space_group": "P6_3/mcm", "property": "plasma frequency and Fermi velocity", "method": {"name": "r²SCAN", "program": "The DFT code and BoltzTraP2 26.3.1", "known_error": "In our tests on 28 metals, its plasma frequencies missed the measured ones by 13% in the median and were mostly too high, most of all in the magnets Fe and FeSn, at 1.7 and 2.6 times the measured."}, "notes": ["BoltzTraP2 interpolated the bands from 2016 irreducible k-points. The sums over the Fermi surface are at 300 K, without spin–orbit coupling. The plasma frequency is Drude's, unscreened. All electrons are taken to have one mean free path λ, which isn't calculated. Correlations that make electrons heavier are left out."], "values": {"plasma_frequency_eV": 1.95, "rms_fermi_velocity_1e5_m_per_s": 2.13, "resistivity_times_mean_free_path_1e-16_ohm_m2": 30.4, "lowest_plasma_frequency_eV": 1.16, "highest_plasma_frequency_eV": 2.94, "resistivity_times_mean_free_path_along_best_axis_1e-16_ohm_m2": 14.7, "resistivity_times_mean_free_path_along_worst_axis_1e-16_ohm_m2": 65.1}, "structure": {"cell": {"a": 8.448, "c": 6.476}, "sites": [["Y", "4d", "1/3", "2/3", 0], ["Y", "6g", 0.2217, 0, 0.25], ["Si", "6g", 0.5888, 0, 0.25], ["C", "2b", 0, 0, 0]], "relaxed_in": "r²SCAN", "starting_structure": "a calculated one from the Materials Project"}, "ground_state": {"method": "r²SCAN", "program": "dft", "energy_above_hull_meV_per_atom": 48, "magnetic_order": "none"}, "notes_on_the_results": {"notes": ["The plasma frequency is 1.16 eV in the ab plane and 2.94 along c, with a root mean square of 1.95.", "The resistivity times λ is 65.1 × 10⁻¹⁶ Ω m² in the ab plane and 14.7 along c, with a harmonic mean of 30.4."]}, "run_times": {"this_property": ["r²SCAN single point with band energies, 12 runs (18 atoms, 150 k-points): from 7 s (bands at 28 k-points) to 59 s (bands at 1,008 k-points) on 16 vCPUs (AMD EPYC), summing to 5.4 min.", "BoltzTraP2, band interpolation and Boltzmann transport, 6 runs (18 atoms): from 2 s (8 bands, 60 irreducible k-points) to 52 s (8 bands, 2,016 irreducible k-points) on 4 vCPUs (AMD EPYC), summing to 76 s.", "Together these used 92 vCPU-minutes."]}}